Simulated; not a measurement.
{"formula": "CaHfRu6B4", "space_group": "Pmmm", "property": "Mössbauer parameters", "of": {"nucleus": "99Ru"}, "method": {"name": "r²SCAN", "program": "dft", "known_error": "In our tests its isomer shifts missed 11 measured ones by 0.06 mm/s on average, of a range of 1.9."}, "notes": ["The parameters are for atoms at rest. Velocities are for the γ ray of 89.4 keV. The coupling is eQVzz, for the excited level's tabulated quadrupole moment Q of +231 mb (Stone, IAEA, INDC(NDS)-0833, 2021). A site's number counts its element's sites in the structure's order.", "The isomer shift is against Ru metal, from the density at the nucleus by a straight line that is fitted to the measured shifts of 11 sites. Four of those are complex ions, which we calculated in salts of our own choice. We haven't compared this nucleus's calculated couplings with measured ones.", "Spin–orbit coupling is left out, which can move the gradients at and beside Hf. In our tests it moved some heavy elements' by next to nothing, and Bi's in Bi₂Se₃ by over half.", "Where the asymmetry is near 1, the signs and Vzz's axis say little."], "structure": {"cell": {"a": 2.975, "b": 5.509, "c": 9.392}, "sites": [["Ca", "1a", 0, 0, 0], ["Hf", "1g", 0, 0.5, 0.5], ["Ru", "1d", 0.5, 0, 0.5], ["Ru", "1f", 0.5, 0.5, 0], ["Ru", "4v", 0.5, 0.2635, 0.2652], ["B", "2q", 0, 0, 0.3286], ["B", "2r", 0, 0.5, 0.1648]], "relaxed_in": "r²SCAN", "starting_structure": "a calculated one, made by putting other elements into a structure from the Materials Project or the Crystallography Open Database and relaxing it with the learned potential PET-OMat"}, "values": {"sites": {"Ru1": {"isomer_shift_mm_per_s": -0.14, "quadrupole_coupling_mm_per_s": -0.46, "Vzz_1e21_V_per_m2": -5.93, "asymmetry": 0.92, "Vzz_axis": "along c"}, "Ru2": {"isomer_shift_mm_per_s": -0.17, "quadrupole_coupling_mm_per_s": 0.68, "Vzz_1e21_V_per_m2": 8.84, "asymmetry": 0.15, "Vzz_axis": "along b"}, "Ru3": {"isomer_shift_mm_per_s": -0.16, "quadrupole_coupling_mm_per_s": 0.56, "Vzz_1e21_V_per_m2": 7.19, "asymmetry": 0.84, "Vzz_axis": "at 84° to its shortest bond (to B)"}}, "mean_isomer_shift_mm_per_s": -0.16}, "ground_state": {"method": "r²SCAN", "program": "dft", "energy_above_hull_meV_per_atom": 65, "magnetic_order": "none"}, "notes_on_the_results": {"notes": ["By Löwdin's projections, Ru1's d orbitals hold 7.19 electrons, and dxy + dx²−y² − (dxz + dyz)/2 − dz² is +0.30, with z along the axis of Vzz; Ru2's d orbitals hold 7.27 electrons, and dxy + dx²−y² − (dxz + dyz)/2 − dz² is −0.42, with z along the axis of Vzz; Ru3's d orbitals hold 7.24 electrons, and dxy + dx²−y² − (dxz + dyz)/2 − dz² is −0.30, with z along the axis of Vzz. These counts move charge from anions to cations, so they compare only between sites with like neighbours, and to about 0.03 electron. A positive imbalance makes Vzz more positive, but uneven p orbitals, which aren't counted, often outweigh it."]}, "run_times": {"this_property": ["r²SCAN single point with electric field gradients (12 atoms, 1,200 k-points): 14 s on 16 vCPUs (AMD EPYC).", "r²SCAN single point with electric field gradients (12 atoms, 576 k-points): 31 s on 4 vCPUs (AMD EPYC).", "r²SCAN single point (12 atoms, 576 k-points): 1.9 min on 4 vCPUs (Intel Xeon).", "Together these used 13 vCPU-minutes."]}}